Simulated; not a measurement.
{"formula": "Ca9Sn3N2", "space_group": "P-3m1", "property": "surface energy and work function", "of": {"face": "(1 0 -1 0)", "termination": "half a plane of CaSn, with 2 Ca at 1.06 Å beneath it as cut"}, "method": {"name": "r²SCAN on a slab", "program": "dft", "known_error": "In our r²SCAN tests on four faces of Fe and Ni, work functions were 0.25 to 1.0 eV too low, and Fe's mean surface energy matched measurement; other magnets' are untested."}, "notes": ["The slab was started in the crystal's magnetic order, and no other was tried at the face.", "The surface stress is rough: in our test on one face of a metal, it went from 0.8 to 1.9 N/m with the mesh and the thickness.", "The cut leaves half of one plane on each side, and a face that ends in a whole plane can have very different values.", "The cut breaks 16.8 Ca–Sn (3.46 to 3.53 Å) and 1.7 Ca–N (2.47 Å) bonds per nm², for the two new faces together.", "The slab is bare and stoichiometric. A learned potential (PET-OMat) chose its cut and starting positions, from which r²SCAN relaxed it. A reconstruction may have been missed, and no other thickness was tried.", "The values leave out spin–orbit coupling.", "The remaining notes are on the crystal's structure and ground state.", "r²SCAN can give a metal moments that are too large, or that the real one lacks, and can choose the wrong order."], "values": {"surface_energy_J_per_m2": 0.77, "work_function_eV": 3.29, "tensile_surface_stress_averaged_over_directions_N_per_m": -0.2, "outer_atoms_move_out_from_slab_middle_A": {"Ca": -0.28, "Sn": -0.18}}, "structure": {"cell": {"a": 6.966, "c": 8.562}, "sites": [["Ca", "3e", 0.5, 0, 0], ["Ca", "6i", 0.1751, 0.8249, 0.3203], ["Sn", "1a", 0, 0, 0], ["Sn", "2d", "1/3", "2/3", 0.661], ["N", "2d", "1/3", "2/3", 0.1667]], "relaxed_in": "r²SCAN", "starting_structure": "a calculated one from the Alexandria database", "slab": {"atoms": 56, "thickness_A": 12.1, "surface_cell": {"a": 6.97, "b": 17.12, "gamma": 90.0}}}, "ground_state": {"method": "r²SCAN", "program": "dft", "energy_above_hull_meV_per_atom": 0, "magnetic_order": "ferromagnetic"}, "notes_on_the_results": {"notes": ["Another cut of this face gives 0.78 J/m², as the mean of its two sides."]}, "run_times": {"this_property": ["The learned potential PET-OMat, first guess at the structure, which DFT may not use (14 atoms): 9 s on 4 vCPUs (Intel Xeon).", "The learned potential PET-OMat, screening and relaxations of candidate slabs, 3 runs (at most 96 atoms): from 48 s (1 face) to 3.0 min (12 faces) on 16 vCPUs, summing to 5.6 min.", "r²SCAN relaxation in a fixed cell, 4 runs (spin-polarised, cell with vacuum): from 48 s (28 atoms, 36 k-points, 4 steps) to 6.2 min (42 atoms, 36 k-points, 5 steps) on 16 vCPUs, summing to 14 min.", "r²SCAN single point, 8 runs (spin-polarised): from 43 s (14 atoms, 8×8×8 k-mesh) to 8.3 min (56 atoms, 32 k-points, cell with vacuum) on 16 vCPUs (Intel Xeon), summing to 33 min.", "Together these used 14 vCPU-hours.", "These runs were for 4 cuts of its faces together."]}}